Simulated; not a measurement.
{"formula": "CsZn4(BO3)3", "space_group": "P2/c", "property": "relaxed structure and formation energy", "method": {"name": "r²SCAN", "program": "dft", "known_error": "On oxides and halides in our tests, it missed measured formation enthalpies by 0.07 eV per atom and volumes by 1% on average. Its competing phases and elements may have used any of our builds. Put on one zero, their energies agreed within 0.13 meV per atom in nine of ten, but about one magnetic run in fifty ended in another state."}, "notes": ["A learned potential took the relaxation's first steps, and DFT finished it. No distortion of lower symmetry was looked for, except any that an order of spins or orbitals brings, so the crystal may be unstable against one.", "The hull is built from a list of measured and predicted phases of these elements, in the same method. Most of those were relaxed by a learned potential and then loosely by DFT, which in a few left the potential's cell as it was.", "A label such as Zn1 counts that element's sites, in the structure's order.", "The formation energy is relative to bcc Cs, hcp Zn, α-rhombohedral B and O₂ molecules.", "Our list of phases has no other structure of this formula, so none was compared.", "The gap in r²SCAN is typically 20 to 30% too narrow, by our tests."], "values": {"formation_energy_eV_per_atom": -2.141, "energy_above_hull_meV_per_atom": 2, "cohesive_energy_eV_per_atom": 5.12, "band_gap_eV": 3.5, "gap_is_direct": false, "least_direct_gap_eV": 3.53, "density_g_per_cm3": 4.26, "volume_Å3_per_atom": 13.09, "magnetic_order": "none", "dimensions_of_bonding": 3, "is_polar": false, "nearest_neighbours_Å": {"B–O": 1.34, "Zn–O": 1.91, "Cs–O": 3.12}, "neighbours": {"Cs": "12 O at 3.12 to 3.76 Å and 2 Zn at 3.61 Å [2 more O at 4.08 Å]", "Zn1 and Zn2": "4 O at 1.91 to 2.00 Å [ZnO₄ tetrahedron, angles 103 to 118°]", "B1 and B2": "3 O at 1.34 to 1.40 Å", "O1": "1 B at 1.39 Å, 2 Zn at 1.97 Å and 2 Cs at 3.50 Å", "O2": "1 B at 1.34 Å, 1 Zn at 1.91 Å (B–O–Zn 127°) and 2 Cs at 3.12 and 3.21 Å", "O3 and O4": "1 B at 1.39 to 1.40 Å, 2 Zn at 1.92 to 1.98 Å and 1 Cs at 3.12 to 3.40 Å", "O5": "1 B at 1.38 Å, 2 Zn at 1.97 and 2.00 Å and 1 Cs at 3.76 Å"}, "shortest_distances_of_other_pairs_Å": {"Zn–Zn": 3.15, "Cs–B": 3.55}, "lowest_mixture_of_other_formulas": [{"formula": "CsB3O5", "space_group": "P2_12_12_1", "share_of_atoms": 0.529, "formation_energy_eV_per_atom": -2.592, "structure_is_from": "the Materials Project"}, {"formula": "ZnO", "space_group": "P6_3mc", "share_of_atoms": 0.471, "formation_energy_eV_per_atom": -1.636, "structure_is_from": "the Materials Project"}], "energy_above_that_mixture_meV_per_atom": 2}, "structure": {"cell": {"a": 6.859, "b": 5.015, "c": 12.951, "beta": 92.51}, "sites": [["Cs", "2e", 0, 0.24, 0.25], ["Zn", "4g", 0.212, 0.3333, 0.5609], ["Zn", "4g", 0.4867, 0.1468, 0.1263], ["B", "2f", 0.5, 0.6517, 0.25], ["B", "4g", 0.193, 0.1534, 0.958], ["O", "2f", 0.5, 0.3753, 0.25], ["O", "4g", 0.044, 0.2482, 0.8981], ["O", "4g", 0.271, 0.1017, 0.4426], ["O", "4g", 0.2769, 0.2981, 0.04], ["O", "4g", 0.4055, 0.2107, 0.6707]], "relaxed_in": "r²SCAN", "before_relaxation": {"source": "a calculated one from the Materials Project", "space_group": "P2/c", "cell": {"a": 7.005, "b": 5.072, "c": 13.176, "beta": 93.42}, "sites": [["Cs", "2e", 0, 0.2346, 0.25], ["Zn", "4g", 0.2106, 0.3309, 0.5606], ["Zn", "4g", 0.4885, 0.147, 0.1257], ["B", "2f", 0.5, 0.6525, 0.25], ["B", "4g", 0.1927, 0.1553, 0.958], ["O", "2f", 0.5, 0.3766, 0.25], ["O", "4g", 0.0431, 0.2478, 0.8986], ["O", "4g", 0.271, 0.0984, 0.4423], ["O", "4g", 0.2774, 0.2999, 0.0392], ["O", "4g", 0.406, 0.21, 0.6711]]}}, "notes_on_the_results": {"notes": ["Through its 4 O, Zn1 shares corners with 3 Zn (Zn–O–Zn 105 to 120°) and 4 B. Through its 4 O, Zn2 shares corners with 4 Zn (Zn–O–Zn 105 to 120°) and 4 B. Through its 3 O, B1 shares corners with 6 Zn. Through its 3 O, B2 shares corners with 5 Zn. That count leaves out Cs.", "The relaxed crystal is itself among the listed phases, one from the Materials Project, and the Materials Project or the COD lists a sample in its space group.", "No moments survive from a start with parallel spins.", "The band gap is indirect, from the zone-boundary point k = (0.5, 0.5, 0) to Γ. The least direct gap lies at Γ. Here k is in the reciprocal axes of the conventional cell."]}, "run_times": {"relaxation_and_ground_state": ["The learned potential PET-MAD, first guess at the structure, which DFT may not use (34 atoms): 17 s on 4 vCPUs (Intel Xeon).", "r²SCAN single point, 2 runs (34 atoms): 14 s (24 k-points, spin-polarised) and 15 s (80 k-points) on 16 vCPUs (AMD EPYC).", "r²SCAN relaxation (34 atoms, 24 k-points, 5 steps): 10 s on 16 vCPUs (AMD EPYC).", "r²SCAN single point with band energies, 2 runs (34 atoms, 24 k-points): 10 s (bands at 20 k-points) and 20 s (bands at 77 k-points) on 16 vCPUs (AMD EPYC).", "Together these used 20 vCPU-minutes."]}}